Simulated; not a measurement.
{"fragment": "CHC(C)CHO", "formula": "C4H2O", "face": "Ir(100)", "about": "Part of a network of reactions for the thermal atomic layer deposition of Ir on itself. The slab was cut from the crystal at rev-vdW-DF2's lattice (a = 3.859 Å), and is 7.7 Å thick, with its lowest 60% of atoms held. In rev-vdW-DF2 its surface energy is 22% above that of the lowest face that was tried, (111). In rev-vdW-DF2's tests of this slab with Cl, CO and an adatom, a finer k-mesh than the energies' moved an energy of adsorption by up to 0.009 eV (0.5%), a wider cell (where the site was the same) by 0.02 eV (0.9%), and more held layers by 0.06 eV (3.3%), where the percentages are of those energies' mean size. This face is as it was cut. A real clean Ir(100) takes on a denser, nearly hexagonal top layer, which many adsorbates undo, and which wasn't calculated.", "method": "Plane-wave PAW DFT. rev-vdW-DF2 made the structures and vibrations, from starts that learned potentials proposed, and r²SCAN+rVV10, optB88-vdW and RPBE are single points on those structures. optB88-vdW is close kin to rev-vdW-DF2, so their agreement shows little, and RPBE has no dispersion, so it binds large fragments too weakly. A star marks what is adsorbed. Each fragment is alone in its cell on a clean face, where a film that grows is crowded and rough. Energies are electronic, with no zero-point energy unless they say so. The slab is Ir80, with its lowest 48 atoms held, in a cell of 1.19 nm² by 25 Å, with a dipole correction. Its k-mesh is 2×2 shifted for structures and 3×3 shifted for energies, which are extrapolated from a Gaussian smearing of 0.2 eV. Each energy had a search for lower electronic states. rev-vdW-DF2's also tested for a magnet, and the other methods have spin only where it found one. Free molecules and solids were relaxed in rev-vdW-DF2 too, in cells and meshes of their own, and each method has one cutoff for them and the slab. Atoms count as bonded within 1.22 times the sum of their covalent radii plus 0.1 Å, and hollows of different stacking aren't told apart. Wavenumbers are with the slab held still, so by the reduced mass the stretch of a bond to one of its atoms is too low, by up to about half where that atom is much the lighter.", "search": "The learned potential PET-MAD relaxed 112 starts, which were made by docking it at random sites. It then tried 96 changes to the lowest. Another learned potential relaxed 144 more starts. DFT relaxed 5 of the proposed structures.", "known_errors": ["Against 9 binding energies of H, O and small molecules on Ru, Rh and Ir, derived from measurements, the mean absolute error was 0.33 eV (29% of the mean size) in rev-vdW-DF2, 0.49 (43%) in r²SCAN+rVV10, 0.33 (29%) in optB88-vdW and 0.29 (25%) in RPBE. In rev-vdW-DF2, all of them were too strong. RPBE's error is mostly that of NH₃ and two alkanes, which it binds too weakly or not at all. In rev-vdW-DF2, 7 differences between them of over 0.2 eV (0.61 on average) were 25% off, and 100% had the right sign. So rev-vdW-DF2 missed our pass mark (0.2 eV and 25%, with differences under 50% off and 85% right in sign). Trends between faces are barely tested. No measured case had a halogen, a precursor or a large ligand, or was on Mo or a compound.", "A random 75 early fragments were searched again, about three times as hard and from another seed. In rev-vdW-DF2 that found a state over 0.1 eV lower (3% of a mean formation energy) in 6 of them, by at most 0.8 eV. The larger ones among them had had about 50 to 65 starts on PET-MAD, where later ones have 112."], "first_starts_that_became_something_else_on_PET-MAD": {"CCHCCHO*": 6, "CHC(C)CO* + H*": 3, "cyclo[C(CHO)CCH]*": 2, "CHCC* + HCO*": 2, "others": 2}, "formation_energy_eV": {"reaction": "4 CH4(g) + H2O(g) → CHC(C)CHO* + 8 H2(g)", "rev-vdW-DF2": 4.89, "r²SCAN+rVV10": 5.37, "optB88-vdW": 4.89, "RPBE": 6.27, "range": "1.38 eV, 26% of their mean size (0.48 eV without RPBE)", "signs": "agree"}, "in_rev-vdW-DF2": {"bonded": "C to 2 Ir (×2); C to 1 Ir", "bonds_to_the_slab_Å": {"C1–Ir(s)": [1.93, 1.96], "C2–Ir(s)": [2.26], "C3–Ir(s)": [2.02, 2.2]}, "own_bonds_Å": {"C1–C2": 1.45, "C2–C3": 1.43, "C3–H4": 1.09, "C2–C5": 1.5, "C5–H6": 1.12, "C5–O7": 1.21}, "bader_charge_e": -0.53, "bader_charges_e": {"C1": -0.32, "C2": -0.08, "C3": -0.23, "H4": 0.1, "C5": 1.01, "H6": 0.05, "O7": -1.06}, "work_function_eV": {"clean": 5.81, "with_it": 5.94}, "d_band_centre_of_the_bonded_atoms_when_clean_eV": -2.02, "largest_move_of_a_slab_atom_Å": 0.2, "wavenumbers_cm-1": "64 95 163 192 263 302 424 482 574 606 723 821 876 945 1048 1217 1274 1352 1697 2810 3048", "poses_and_their_eV_above_it_on_the_structures_mesh": [["C to 2 Ir (×2); C to 1 Ir", 0.0], ["C to 2 Ir (×2); C to 1 Ir", 0.03], ["C to 2 Ir (×2); C to 1 Ir (×2); O to 1 Ir", 0.03], ["C to 2 Ir (×2); C to 1 Ir; O to 1 Ir", 0.06]], "structure_Å": "C1 0.00 0.00 1.28; C2 -0.36 1.18 2.03; C3 0.33 2.38 1.67; H4 0.28 3.25 2.34; C5 -1.35 1.12 3.16; H6 -1.91 0.15 3.22; O7 -1.52 2.03 3.94; Ir(s) -1.31 -0.75 0.07; Ir(s) 1.45 -0.63 0.13; Ir(s) -1.26 2.12 0.18; Ir(s) 1.55 2.15 0.07"}, "run_times": ["a search for a fragment's poses with the learned potential PET-MAD (87 atoms): 675 s on 16 vCPUs (AMD EPYC).", "relaxations with a learned potential, and not DFT (87 atoms): 24 s on one shared H100.", "rev-vdW-DF2 relaxation of a slab, 6 runs (80 to 87 atoms): 58 to 261 s each on 16 vCPUs (AMD EPYC, Intel Xeon).", "rev-vdW-DF2 single point on a slab, with a search for lower electronic states, 4 runs (80 to 87 atoms): 29 to 641 s each on 16 vCPUs (AMD EPYC).", "r²SCAN+rVV10 single point on a slab, with a search for lower electronic states, 2 runs (80 to 87 atoms): 193 to 445 s each on 16 vCPUs (AMD EPYC, Intel Xeon).", "optB88-vdW single point on a slab, with a search for lower electronic states, 2 runs (80 to 87 atoms): 49 to 228 s each on 16 vCPUs (AMD EPYC, Intel Xeon).", "RPBE single point on a slab, with a search for lower electronic states, 2 runs (80 to 87 atoms): 56 to 114 s each on 16 vCPUs (AMD EPYC, Intel Xeon).", "rev-vdW-DF2 force constants of an adsorbate by finite differences in the DFT code, 2 runs (87 atoms): 500 to 677 s each on 16 vCPUs (AMD EPYC)."]}